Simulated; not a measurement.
{"formula": "SrNiGe3", "space_group": "I4mm", "property": "dilute substitutional solute", "of": {"solute": "Sb"}, "method": {"name": "r²SCAN supercell, relaxed in a fixed cell and corrected for its strain", "program": "dft", "known_error": "In pure non-magnetic metals, plain r²SCAN missed 22 measured heats of solution by 0.13 eV on average and up to 0.5, 32 changes of volume by 0.6 Å³ and up to 3.8, with transition metals' the worst, and 18 bindings with a vacancy by 0.07 eV and up to 0.2, and all three heats at saturation were 0.3 to 0.7 eV too high; no compound was checked."}, "notes": ["One atom of Sb took the place of one of Ge or Ni or Sr in a supercell of 50 atoms that repeats every 9.8 Å, and the atoms were relaxed in the fixed cell. Each of four unlike sites was calculated.", "An element's sites are numbered in the order in which the structure lists them."], "structure": {"cell": {"a": 4.364, "c": 9.976}, "sites": [["Sr", "2a", 0, 0, 0], ["Ni", "2a", 0, 0, 0.3484], ["Ge", "2a", 0, 0, 0.586], ["Ge", "4b", 0, 0.5, 0.249]], "relaxed_in": "r²SCAN", "starting_structure": "a calculated one from the Open Quantum Materials Database"}, "values": {"replaces": "Ge", "site": ["Ge", "2a", 0, 0, 0.586], "heat_of_solution_from_its_element_eV": 0.03, "chemical_potential_of_the_replaced_atom_for_that_heat_from_its_element_eV": -0.12, "heat_of_solution_at_saturation_eV": 0.73, "change_of_volume_Å3_per_solute_atom": 10.5}, "ground_state": {"method": "r²SCAN", "program": "dft", "energy_above_hull_meV_per_atom": 0, "magnetic_order": "none"}, "notes_on_the_results": {"notes": ["Its heat of solution on Ge1 is 0.03 eV, counted from rhombohedral Sb (space group R-3m). That is for the growth of the host that favours the solute most, with a chemical potential, counted from the element at 0 K, of −0.12 eV for Ge, in equilibrium with solid SrNiGe₂ from the Materials Project. The heat would be 0.05 eV on Ge2, 1.71 eV on Ni and 1.87 eV on Sr, in the growth that favours each. So those differences needn't be site preferences. The Sb prefers the site of Ge1 to that of Ni by 1.81 eV where the host is grown poorest in Ge, the site of Ge1 to that of Ni by 1.56 eV where it is poorest in Ni, and the site of Ge1 to that of Ni by 1.63 eV where it is poorest in Sr. At saturation the heat on Ge1 is 0.73 eV, with chemical potentials, counted from the elements at 0 K, of −0.58 eV for Sb and 0.00 eV for Ge, in equilibrium with elemental Ge, solid NiGe from the Materials Project and solid Sr₅Sb₄ (structure by analogy). That heat depends on how stable solid Sr₅Sb₄ really is, for which only a predicted structure was used. The higher the heat at saturation, the less dissolves.", "With the Sb on Ge1, relaxing moves the nearest atoms: 1 Ni by 0.10 Å outwards; 4 Ge by 0.12 Å outwards. The Sb stays on the site, and as nearest neighbours has 1 Ni at 2.48 Å and 4 Ge at 2.84 Å. By the cell's stress and the host's bulk modulus, each atom of Sb would swell the crystal by 10.5 Å³, or 55% of a mean atom's volume. For the fixed cell's strain, 0.02 eV has been taken off its energy there. This state has no moments, and no run started with one on the solute.", "On Ge2 the Sb would change the volume by +9.9 Å³, and has 2 Ni at 2.49 Å and 2 Ge at 2.81 Å. On Ni it would change the volume by +29.7 Å³, and has 5 Ge at 2.70 to 2.75 Å. On Sr it would change the volume by +1.8 Å³, ends 0.91 Å off the site, and has 2 Ni at 2.70 Å and 6 Ge at 2.79 to 3.21 Å.", "No site between the atoms was calculated. Each cell was relaxed again after the Sb had been pushed 0.3 Å off its place, so that no symmetry could hold it. That gained no more than 0.02 eV. A lower form may still have been missed. Zero-point motion and the entropy of vibrations are left out."]}, "run_times": {"this_property": ["Choice of a supercell: 3 s on 16 vCPUs (AMD EPYC).", "r²SCAN single point, 11 runs: from 16 s (5 atoms, 1,500 k-points) to 4.4 min (50 atoms, 150 k-points) on 16 vCPUs, summing to 21 min.", "r²SCAN relaxation in a fixed cell, 12 runs (50 atoms, 18 k-points): from 49 s to 2.0 min (both of those: 5 steps) on 16 vCPUs, summing to 14 min.", "Together these used 9.4 vCPU-hours.", "Its runs, timed or not, include those on the perfect crystal, but not any shared ones behind its elements' energies and its competing phases."]}}